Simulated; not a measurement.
{"fragment": "CH3CH2CH2C", "formula": "C4H7", "face": "Ir(111)", "about": "Part of a network of reactions for the thermal atomic layer deposition of Ir on itself. The slab was cut from the crystal at rev-vdW-DF2's lattice (a = 3.859 Å), and is 11.1 Å thick, with its lowest 67% of atoms held. In rev-vdW-DF2's tests of this slab with Cl, CO and an adatom, a finer k-mesh than the energies' moved an energy of adsorption by up to 0.02 eV (1.0%), a wider cell (where the site was the same) by 0.05 eV (2.3%), and more held layers by 0.06 eV (2.9%), where the percentages are of those energies' mean size.", "method": "Plane-wave PAW DFT. rev-vdW-DF2 made the structures and vibrations, from starts that learned potentials proposed, and r²SCAN+rVV10, optB88-vdW and RPBE are single points on those structures. optB88-vdW is close kin to rev-vdW-DF2, so their agreement shows little, and RPBE has no dispersion, so it binds large fragments too weakly. A star marks what is adsorbed. Each fragment is alone in its cell on a clean face, where a film that grows is crowded and rough. Energies are electronic, with no zero-point energy unless they say so. The slab is Ir96, with its lowest 64 atoms held, in a cell of 1.03 nm² by 30 Å, with a dipole correction. Its k-mesh is 2×2 shifted for structures and 3×3 shifted for energies, which are extrapolated from a Gaussian smearing of 0.2 eV. Each energy had a search for lower electronic states. rev-vdW-DF2's also tested for a magnet, and the other methods have spin only where it found one. Free molecules and solids were relaxed in rev-vdW-DF2 too, in cells and meshes of their own, and each method has one cutoff for them and the slab. Atoms count as bonded within 1.22 times the sum of their covalent radii plus 0.1 Å, and hollows of different stacking aren't told apart. Wavenumbers are with the slab held still, so by the reduced mass the stretch of a bond to one of its atoms is too low, by up to about half where that atom is much the lighter.", "search": "The learned potential PET-MAD relaxed 56 starts, which were made by docking it at random sites. It then tried 32 changes to the lowest. Another learned potential relaxed 96 more starts. DFT relaxed 3 of the proposed structures.", "known_errors": ["Against 9 binding energies of H, O and small molecules on Ru, Rh and Ir, derived from measurements, the mean absolute error was 0.33 eV (29% of the mean size) in rev-vdW-DF2, 0.49 (43%) in r²SCAN+rVV10, 0.33 (29%) in optB88-vdW and 0.29 (25%) in RPBE. In rev-vdW-DF2, all of them were too strong. RPBE's error is mostly that of NH₃ and two alkanes, which it binds too weakly or not at all. In rev-vdW-DF2, 7 differences between them of over 0.2 eV (0.61 on average) were 25% off, and 100% had the right sign. So rev-vdW-DF2 missed our pass mark (0.2 eV and 25%, with differences under 50% off and 85% right in sign). Trends between faces are barely tested. No measured case had a halogen, a precursor or a large ligand, or was on Mo or a compound.", "A random 75 early fragments were searched again, about three times as hard and from another seed. In rev-vdW-DF2 that found a state over 0.1 eV lower (3% of a mean formation energy) in 6 of them, by at most 0.8 eV. The larger ones among them had had about 50 to 65 starts on PET-MAD, where later ones have 112."], "formation_energy_eV": {"reaction": "4 CH4(g) → CH3CH2CH2C* + 4.5 H2(g)", "rev-vdW-DF2": 1.76, "r²SCAN+rVV10": 1.95, "optB88-vdW": 1.8, "RPBE": 2.95, "range": "1.19 eV, 56% of their mean size (0.19 eV without RPBE)", "signs": "agree"}, "in_rev-vdW-DF2": {"bonded": "C to 3 Ir", "bonds_to_the_slab_Å": {"C1–Ir(s)": [2.03, 2.03, 2.04]}, "own_bonds_Å": {"C1–C2": 1.5, "C2–C5": 1.54, "C5–C8": 1.52}, "bader_charge_e": -0.21, "bader_charges_e": {"C1": -0.38, "C2": 0.05, "C5": 0.05, "C8": 0.03}, "work_function_eV": {"clean": 5.75, "with_it": 5.18}, "d_band_centre_of_the_bonded_atoms_when_clean_eV": -2.13, "largest_move_of_a_slab_atom_Å": 0.1, "wavenumbers_cm-1": "27 63 72 172 205 242 258 432 451 584 724 838 869 1023 1050 1061 1085 1203 1235 1270 1308 1365 1392 1435 1447 1454 2902 2925 2932 2940 2958 3002 3014", "structure_Å": "C1 0.00 0.00 1.30; C2 0.00 0.00 2.80; H3 -0.93 0.48 3.14; H4 -0.03 -1.05 3.14; C5 1.21 0.71 3.42; H6 2.13 0.23 3.05; H7 1.24 1.75 3.06; C8 1.16 0.68 4.94; H9 1.16 -0.36 5.32; H10 2.03 1.19 5.38; H11 0.26 1.17 5.32; Ir(s) -1.42 -0.80 0.08; Ir(s) 1.40 -0.81 0.08; Ir(s) -0.02 1.63 0.08"}, "run_times": ["a search for a fragment's poses with the learned potential PET-MAD (107 atoms): 351 s on 16 vCPUs (AMD EPYC).", "relaxations with a learned potential, and not DFT (107 atoms): 24 s on one shared H100.", "rev-vdW-DF2 relaxation of a slab, 4 runs (96 to 107 atoms): 58 to 212 s each on 16 vCPUs (AMD EPYC).", "rev-vdW-DF2 single point on a slab, with a search for lower electronic states, 3 runs (96 to 107 atoms): 37 to 485 s each on 16 vCPUs (AMD EPYC).", "r²SCAN+rVV10 single point on a slab, with a search for lower electronic states, 2 runs (96 to 107 atoms): 276 to 371 s each on 16 vCPUs (AMD EPYC).", "optB88-vdW single point on a slab, with a search for lower electronic states, 2 runs (96 to 107 atoms): 70 to 85 s each on 16 vCPUs (AMD EPYC).", "RPBE single point on a slab, with a search for lower electronic states, 2 runs (96 to 107 atoms): 52 to 83 s each on 16 vCPUs (AMD EPYC).", "rev-vdW-DF2 force constants of an adsorbate by finite differences in the DFT code, 2 runs (107 atoms): 695 to 1,035 s each on 16 vCPUs (AMD EPYC)."]}